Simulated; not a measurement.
{"formula": "RbCe(SO4)2·H2O", "space_group": "P2_1/c", "property": "Bader charges", "method": {"name": "r²SCAN+U (U = 1 eV on Ce), with Bader's analysis of the density", "program": "our DFT code", "known_error": "In our tests on over 100 crystals, our DFT code's and VASP's mean charges of an element differed by 0.01 e in the median, and by about 0.3 e at most, in perchlorates, where our DFT code's match a calculation with all the electrons."}, "notes": ["Sites are numbered by element in the order of the structure's list, and are given only where an element's atoms differ by 0.05 e or more.", "A Bader charge is not an oxidation state: in a salt it's usually smaller, and in an alloy it also counts how the atoms share the space.", "Our own script averages the atoms' charges, and gives any maximum of the density on a bond between two like atoms of a non-metal or metalloid to those atoms.", "The remaining notes are on the crystal's structure and ground state.", "In our tests on UO₂, CeO₂ and CeF₃, the gap in r²SCAN+U was about 1 to 3 eV too narrow (against the measured gaps in Chen and Kaltsoyannis, J. Phys. Chem. C 126, 11426, 2022; Lukens et al., Chemical Science, 2023; and Itoh et al., Journal of Luminescence, 2009).", "r²SCAN+U can choose the wrong magnetic order, or give one to a crystal that really has none."], "caution": "The crystal's structure or ground state is in some doubt; see the notes after the results.", "structure": {"cell": {"a": 10.279, "b": 8.631, "c": 10.451, "beta": 118.59}, "sites": [["Rb", "4e", 0.2154, 0.1853, 0.189], ["Ce", "4e", 0.2658, 0.6595, 0.0343], ["H", "4e", 0.2761, 0.5178, 0.4232], ["H", "4e", 0.4023, 0.4951, 0.5825], ["S", "4e", 0.0516, 0.6318, 0.1769], ["S", "4e", 0.4792, 0.6862, 0.8905], ["O", "4e", 0.0546, 0.7447, 0.0709], ["O", "4e", 0.0692, 0.7112, 0.3089], ["O", "4e", 0.0918, 0.0496, 0.3897], ["O", "4e", 0.1779, 0.5239, 0.2141], ["O", "4e", 0.3051, 0.5415, 0.5248], ["O", "4e", 0.3317, 0.6107, 0.8305], ["O", "4e", 0.4084, 0.0795, 0.6086], ["O", "4e", 0.4684, 0.68, 0.2963], ["O", "4e", 0.4807, 0.2389, 0.4609]], "relaxed_in": "r²SCAN+U (U = 1 eV on Ce)", "starting_structure": "a measured one from the Crystallography Open Database"}, "values": {"mean_charges_e": {"Rb": 0.91, "Ce": 2.34, "H": 0.63, "S": 4.08, "O": -1.41}, "charges_of_unlike_sites_e": {"O1": -1.42, "O2": -1.43, "O3": -1.44, "O4": -1.43, "O5": -1.24, "O6": -1.43, "O7": -1.43, "O8": -1.43, "O9": -1.43}, "mean_basin_volumes_Å3": {"Rb": 25.8, "Ce": 17.1, "H": 2.2, "S": 3.5, "O": 16.0}}, "ground_state": {"method": "r²SCAN+U", "program": "our DFT code", "energy_above_hull_meV_per_atom": 0, "magnetic_order": "ferromagnetic", "kind_of_order_is_decided_in_this_method": false}, "notes_on_the_results": {"notes": ["The basins leave out 3% of the cell, where the density is under 0.001 electrons per bohr³.", "The remaining notes are on the crystal's structure and ground state.", "The magnetic order is undecided, since the lowest states are too close to rank with confidence."]}, "run_times": {"this_property": ["Our DFT code, r²SCAN+U single point with Bader charges (60 atoms, 60 k-points, spin-polarised): 4.2 min on 16 vCPUs (AMD EPYC)."]}}